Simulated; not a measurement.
{"formula": "Ru3Ga2Ge", "space_group": "Cmmm", "property": "electric field gradients and quadrupole couplings", "method": {"name": "r²SCAN", "program": "dft", "known_error": "In our tests on 74 crystals, 83 quadrupole couplings of various elements lay typically 10% from the measured ones, and within 25% four times in five, though small ones can be far off."}, "notes": ["The gradients are for atoms at rest. Vzz is the tensor's principal value of largest size. A coupling is the size of eQVzz/h, for the isotope's tabulated quadrupole moment Q (Stone, IAEA, INDC(NDS)-0833, 2021). A site's number counts its element's sites in the structure's order."], "caution": "Some of these results are doubtful; see the notes after them.", "structure": {"cell": {"a": 4.242, "b": 12.729, "c": 2.999}, "sites": [["Ru", "2a", 0, 0, 0], ["Ru", "4i", 0, 0.3382, 0], ["Ga", "4j", 0, 0.1701, 0.5], ["Ge", "2c", 0.5, 0, 0.5]], "relaxed_in": "r²SCAN", "starting_structure": "a guess, made by putting other elements into another crystal's structure, and relaxing or resizing it with learned potentials"}, "values": {"sites": {"Ru1": {"Vzz_1e21_V_per_m2": -1.46, "asymmetry": 0.74, "isotope": "101Ru", "quadrupole_coupling_size_MHz": 16.2, "highest_NQR_line_MHz": 4.48}, "Ru2": {"Vzz_1e21_V_per_m2": 0.82, "asymmetry": 0.1, "isotope": "101Ru", "quadrupole_coupling_size_MHz": 9.15, "highest_NQR_line_MHz": 2.74}, "Ga": {"Vzz_1e21_V_per_m2": 0.92, "asymmetry": 0.35, "Vzz_axis": "along b", "isotope": "69Ga", "quadrupole_coupling_size_MHz": 3.79, "highest_NQR_line_MHz": 1.93}, "Ge": {"Vzz_1e21_V_per_m2": -2.46, "asymmetry": 0.15, "isotope": "73Ge", "quadrupole_coupling_size_MHz": 11.7, "highest_NQR_line_MHz": 1.94}}}, "ground_state": {"method": "r²SCAN", "program": "dft", "energy_above_hull_meV_per_atom": 0, "magnetic_order": "none"}, "notes_on_the_results": {"notes": ["By Löwdin's projections, Ga's p orbital along the axis of Vzz holds 0.71 electrons, and the two across it 0.72 each on average. These counts move charge from anions to cations, so they compare only between sites with like neighbours, and to about 0.03 electron. In our tests an imbalance of under 0.2 electron followed the gradient poorly.", "At Ru1, Ru2 and Ge, a coarser mesh of k-points may change the gradient by up to a quarter, or by 0.04 × 10²¹ V/m² where it is small."]}, "run_times": {"this_property": ["r²SCAN single point with electric field gradients (6 atoms, 4,800 k-points): 20 s on 16 vCPUs (AMD EPYC).", "r²SCAN single point with electric field gradients (6 atoms, 2,304 k-points): 34 s on 4 vCPUs (AMD EPYC).", "r²SCAN single point (6 atoms, 1,080 k-points): 24 s on 4 vCPUs (AMD EPYC).", "Together these used 9.2 vCPU-minutes."]}}